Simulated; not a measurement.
{"property": "how strain changes a hop's barrier", "host": "bcc Mo", "formula": "Mo", "defect": "Au on a site of Mo paired with a vacancy of Mo", "symbol": "Au_Mo–v_Mo", "method": "Plane-wave PAW DFT, in a supercell of 128 sites with 4×4×4 k-points, Methfessel–Paxton smearing of 0.2 eV and the defect's own symmetry, at 0 K and without vibrations, dispersion or spin–orbit coupling. The starts are the lowest form and the highest saddle of the lowest path for long-range travel that a search with elastic bands had found in r²SCAN, without strain and with an older build. That path keeps the vacancy within 4.5 Å of the guest. PBEsol relaxed the atoms to 0.005 eV/Å without strain, and to 0.01 at each strain of the series. The saddle, to twice those forces, came from a minimum-mode search on 2×2×2 k-points that tested its curvature and order once but not its ends, and was mostly followed by relaxations across that mode and our own Newton steps along it. r²SCAN and RPBE each moved the atoms again, without strain. Each method has its own lattice and elastic constants, and its cutoff's middle is 390 eV in PBEsol, 450 eV in r²SCAN and 390 eV in RPBE. Each relaxed cell was searched for lower electronic states of that symmetry. A strained one starts from the unstrained structure and magnetic order, so another form may come lower under strain. Dipoles come from the stress less the perfect supercell's, averaged over the defect's own symmetry.", "known_error": "This kind missed its check against measurements. The main methods missed five measured migration volumes, all small and four of them in metals, by 93% of their mean size on average, and one in its sign. PBEsol came within 15% on average of ten activation volumes of diffusion in Cu, Ag, Au and Al, but those are mostly the vacancy's formation. Five interstitials' anisotropies at rest in bcc metals came within 4% on average, though four were measured only as one range. No compound or saddle's anisotropy was checked. The k-mesh suits the barrier and the migration volume, in which its error mostly cancels, but is coarse for each state's own relaxation volume and dipole. ", "definitions": "Strain and stress are positive in tension. The conventional cell's a lies along x and its b in the plane of x and y, and tensors are listed as xx, yy, zz, yz, xz and xy. The elastic dipole is minus the formation energy's slope in the strain, with the atoms' chemical potentials fixed. The relaxation volume is that energy's slope in the pressure, where 1 Å³ is 6.24 meV/GPa. It's the crystal's change of volume at a fixed number of sites. An atom's listed neighbours are only its nearest, and may leave out bonds that are over about a tenth longer. So these volumes and the series leave out the new site that a vacancy's atom may take elsewhere, which its formation volume and enthalpy would include. The barrier is the saddle's energy over the lowest form's, which needn't lie beside it, and leaves out the defect's formation. The migration dipole is the saddle's less the mean over the lowest form's orientations, and a positive migration volume means that pressure raises the barrier. Under biaxial strain the crystal is a film on the named plane with a free face, and under uniaxial stress a bar along the named direction with free sides, both by linear elasticity. Slopes are for the printed orientation under each equivalent plane or direction. The series takes at each sign the one that lowers the energy most, as if the defect could turn, and does so for the form and the saddle separately, so it gives the easiest copy of this hop, which needn't be enough for long-range travel. The barrier's slopes hold only while a strain splits the lowest form's orientations by less than kT.", "notes": [], "host_crystal": {"space_group": "Im-3m", "a_b_c_Å": {"PBEsol": [3.13, 3.13, 3.13], "r²SCAN": [3.151, 3.151, 3.151], "RPBE": [3.175, 3.175, 3.175]}, "volume_per_atom_Å3": {"PBEsol": 15.33, "r²SCAN": 15.64, "RPBE": 16.0}, "bulk_modulus_GPa": {"PBEsol": 280, "r²SCAN": 272, "RPBE": 249}, "elastic_constants_in_PBEsol_GPa": {"C11": 498, "C12": 171, "C44": 106}}, "lowest_form": {"structure_in_PBEsol": {"point_group_within_0.04_Å": "3m", "in_words": "One Au has 9 Mo at 2.70 to 2.91 Å, and lies 0.32 Å from a site of Mo, which in the perfect crystal has 8 neighbours at a mean 2.71 Å. A site of Mo, which in the perfect crystal has 8 neighbours at a mean 2.71 Å, is empty, with 1 Au at 2.39 Å and 7 Mo at 2.66 to 2.70 Å from its middle.", "nearest_atoms_Å": ["Au -0.69 -0.69 0.69", "Mo 2.21 -0.85 0.85", "Mo -0.85 2.21 0.85", "Mo -0.85 -0.85 -2.21", "Mo 2.23 2.23 -2.23", "Mo 2.25 -0.88 -2.25", "Mo -2.49 0.73 -0.73", "Mo 0.73 0.73 2.49", "Mo 2.25 2.25 0.88", "Mo 0.73 -2.49 -0.73", "Mo -0.88 2.25 -2.25", "Mo -2.44 -2.44 -0.70", "Mo 0.70 -2.44 2.44", "Mo -2.44 0.70 2.44"]}, "Bader_charges_and_volumes_in_PBEsol": "Au -0.98 e and 20.1 Å³", "elastic_dipole_eV": {"PBEsol": [-9.1, -9.1, -9.1, 1.4, 1.4, -1.4], "r²SCAN": [-8.3, -8.3, -8.3, 1.3, 1.3, -1.3], "RPBE": [-7.0, -7.0, -7.0, 1.3, 1.3, -1.3]}, "relaxation_volume_Å3": {"PBEsol": -5.2, "r²SCAN": -4.9, "RPBE": -4.5}}, "saddle": {"structure_in_PBEsol": {"point_group_within_0.04_Å": "m", "in_words": "One Au has 11 Mo at 2.70 to 2.99 Å, and lies 0.29 Å from a site of Mo, which in the perfect crystal has 8 neighbours at a mean 2.71 Å. A site of Mo, which in the perfect crystal has 8 neighbours at a mean 2.71 Å, is empty, with 1 Mo at 1.80 Å and 7 Mo at 2.65 to 2.73 Å from its middle. The host's other largest moves are Mo by 0.92 Å.", "nearest_atoms_Å": ["Au -1.48 -1.48 -0.08", "Mo 0.45 0.45 -0.97", "Mo 3.01 3.01 -1.46", "Mo 3.01 -0.07 1.61", "Mo -0.07 3.01 1.61", "Mo 3.04 3.04 1.64", "Mo -3.27 -0.03 -1.51", "Mo -0.03 -3.27 -1.51", "Mo -0.06 -0.06 1.73", "Mo 3.05 -0.10 -1.50", "Mo -0.10 3.05 -1.50", "Mo -3.22 -3.22 -1.49", "Mo -0.07 -3.25 1.68", "Mo -3.25 -0.07 1.68", "Mo -1.61 -1.61 -2.98", "Mo 1.48 -1.71 0.11", "Mo -1.71 1.48 0.11", "Mo -3.21 -3.21 1.65"]}, "Bader_charges_and_volumes_in_PBEsol": "Au -1.02 e and 19.1 Å³", "elastic_dipole_eV": {"PBEsol": [-8.0, -8.0, -9.2, -1.4, -1.4, -3.1], "r²SCAN": [-7.0, -7.0, -7.9, -1.3, -1.3, -3.1], "RPBE": [-5.6, -5.6, -6.7, -1.2, -1.2, -2.8]}, "relaxation_volume_Å3": {"PBEsol": -4.8, "r²SCAN": -4.3, "RPBE": -3.9}}, "hop": {"largest_moves_between_its_ends": "Mo by (-1.5, -1.5, -1.6) Å", "barrier_eV": {"PBEsol": 1.39, "r²SCAN": 1.5, "RPBE": 1.34}, "migration_dipole_eV": {"PBEsol": [1.1, 1.1, -0.1, -1.4, -1.4, -3.1], "r²SCAN": [1.3, 1.3, 0.3, -1.3, -1.3, -3.1], "RPBE": [1.3, 1.3, 0.3, -1.2, -1.2, -2.8]}, "migration_volume_Å3": {"PBEsol": 0.4, "r²SCAN": 0.6, "RPBE": 0.6}, "slopes_of_the_barrier": {"meV_per_%_of_biaxial_strain": {"(1 1 0)": {"PBEsol": -60, "r²SCAN": -63, "RPBE": -57}, "(1 -1 0)": {"PBEsol": 60, "r²SCAN": 54, "RPBE": 49}, "(1 0 -1), (0 1 -1)": {"PBEsol": 16, "r²SCAN": 11, "RPBE": 9}, "(1 0 1), (0 1 1)": {"PBEsol": -38, "r²SCAN": -38, "RPBE": -38}}, "meV_per_%_of_strain_under_uniaxial_stress": {"[1 0 0], [0 1 0]": {"PBEsol": -8, "r²SCAN": -9, "RPBE": -9}, "[0 0 1]": {"PBEsol": 7, "r²SCAN": 3, "RPBE": 4}}}, "classical_rates_with_an_assumed_prefactor_of_1e13_per_s": {"at_400_°C": {"log10_of_hops_per_s": {"PBEsol": 2.6, "r²SCAN": 1.8, "RPBE": 3.0}, "factor_at_1_GPa_of_pressure": {"PBEsol": 0.96, "r²SCAN": 0.94, "RPBE": 0.93}, "range_of_the_methods_in_decades": 1.2}}}, "agreement_of_the_methods": "Each of the defect's volumes and slopes has 3 methods. Of the 8 that aren't close to zero, they agree on every sign, and their range is a median 16% of the largest size.", "series_in_PBEsol": {"hydrostatic_pressure": {"volume_change_%": [-1.5, 0.0, 1.5], "pressure_GPa": [4.34, 0.0, -4.06], "lowest_form": {"mean_distance_from_Au_to_its_9_nearest_Mo_Å": [2.802, 2.818, 2.834], "mean_distance_from_an_empty_site_of_Mo_to_its_neighbours_Å": [2.625, 2.642, 2.66]}, "saddle": {"mean_distance_from_Au_to_its_11_nearest_Mo_Å": [2.839, 2.854, 2.87], "mean_distance_from_an_empty_site_of_Mo_to_its_neighbours_Å": [2.565, 2.581, 2.598]}, "barrier_eV": [1.395, 1.386, 1.375]}, "biaxial_strain_on_(1 1 0)_unless_another_is_named": {"strain_%": [-2.0, -1.0, 0.0, 1.0, 2.0], "stress_GPa": [-10.17, -4.84, 0.0, 4.36, 8.28], "volume_change_per_unit_strain": 1.09, "lowest_form": {"plane": ["(1 -1 0)", "(1 -1 0)", null, "(1 1 0)", "(1 1 0)"], "mean_distance_from_Au_to_its_9_nearest_Mo_Å": [2.801, 2.809, 2.818, 2.833, 2.847], "mean_distance_from_an_empty_site_of_Mo_to_its_neighbours_Å": [2.616, 2.629, 2.642, 2.654, 2.665]}, "saddle": {"plane": ["(1 -1 0)", "(1 -1 0)", null, "(1 1 0)", "(1 1 0)"], "mean_distance_from_Au_to_its_11_nearest_Mo_Å": [2.833, 2.843, 2.854, 2.865, 2.877], "mean_distance_from_an_empty_site_of_Mo_to_its_neighbours_Å": [2.562, 2.572, 2.581, 2.596, 2.61]}, "barrier_eV": [1.294, 1.346, 1.386, 1.348, 1.303]}, "uniaxial_stress_along_[1 0 0]_unless_another_is_named": {"strain_%": [-1.0, 0.0, 1.0], "stress_GPa": [-4.2, 0.0, 4.0], "volume_change_per_unit_strain": 0.49, "lowest_form": {"mean_distance_from_Au_to_its_9_nearest_Mo_Å": [2.813, 2.818, 2.823], "mean_distance_from_an_empty_site_of_Mo_to_its_neighbours_Å": [2.637, 2.642, 2.648]}, "saddle": {"direction": ["[0 0 1]", null, "[1 0 0]"], "mean_distance_from_Au_to_its_11_nearest_Mo_Å": [2.85, 2.854, 2.86], "mean_distance_from_an_empty_site_of_Mo_to_its_neighbours_Å": [2.575, 2.581, 2.586]}, "barrier_eV": [1.372, 1.386, 1.371]}}, "run_times": ["PBEsol relaxation and search for lower states of the perfect supercell, in the DFT code (128 atoms): 115 s on 32 vCPUs (AMD EPYC).", "PBEsol relaxation and search for lower states, in the DFT code (127 atoms): 833 s on 32 vCPUs (Intel Xeon).", "PBEsol relaxations and searches for lower states under strain of the perfect supercell, in the DFT code, 5 runs (128 atoms): 146 to 1,206 s each on 32 vCPUs (AMD EPYC).", "PBEsol relaxations and searches for lower states under strain, in the DFT code, 3 runs (127 atoms): 1,389 to 2,749 s each on 32 vCPUs (AMD EPYC, Intel Xeon).", "PBEsol saddle search, in the DFT code (127 atoms): 1,482 s on 32 vCPUs (AMD EPYC).", "PBEsol saddle search and search for lower states, in the DFT code (127 atoms): 2,700 s on 32 vCPUs (Intel Xeon).", "PBEsol saddle searches and searches for lower states under strain, in the DFT code, 3 runs (127 atoms): 2,239 to 7,110 s each on 32 vCPUs (Intel Xeon).", "PBEsol saddle searches and searches for lower states under strain, in the DFT code, in which at least one calculation stopped for want of memory (127 atoms): 1,485 s on 32 vCPUs (AMD EPYC).", "r²SCAN relaxation and search for lower states of the perfect supercell, in the DFT code (128 atoms): 70 s on 32 vCPUs (AMD EPYC).", "r²SCAN relaxation and search for lower states, in the DFT code (127 atoms): 540 s on 32 vCPUs (AMD EPYC).", "r²SCAN saddle search and search for lower states, in the DFT code (127 atoms): 1,153 s on 32 vCPUs (Intel Xeon).", "RPBE relaxation and search for lower states of the perfect supercell, in the DFT code (128 atoms): 49 s on 32 vCPUs (AMD EPYC).", "RPBE relaxation and search for lower states, in the DFT code (127 atoms): 353 s on 32 vCPUs (AMD EPYC).", "RPBE saddle search and search for lower states, in the DFT code (127 atoms): 1,037 s on 32 vCPUs (Intel Xeon)."]}